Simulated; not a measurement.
{"fragment": "BBB", "formula": "B3", "face": "CsCl-type RuSi(110)", "about": "Part of a survey of atoms and small clusters of C, B, Si and P, some with N or O, which a precursor or co-reactant might leave in the thermal atomic layer deposition of RuSi on itself. The slab was cut from the crystal at rev-vdW-DF2's lattice (a = 2.931 Å), and is 6.3 Å thick, with its lowest 50% of atoms held and Ru and Si outermost. In rev-vdW-DF2 it had the lowest surface energy of 8 endings of 5 low-index faces that aren't polar, each in its smallest cell, at chemical potentials midway between those of the film's equilibria with its two neighbouring solids. In rev-vdW-DF2's tests of this slab with Cl, CO and an adatom, a finer k-mesh than the energies' moved an energy of adsorption by up to 0.03 eV (1.5%), a wider cell (where the site was the same) by 0.02 eV (1.1%), and more held layers by 0.04 eV (2.2%), where the percentages are of those energies' mean size. The film is taken to be this form of the crystal, though it may grow in another, or be amorphous.", "method": "Plane-wave PAW DFT. rev-vdW-DF2 made the structures and vibrations, from starts that learned potentials proposed, and r²SCAN+rVV10, optB88-vdW and RPBE are single points on those structures. optB88-vdW is close kin to rev-vdW-DF2, so their agreement shows little, and RPBE has no dispersion, so it binds large fragments too weakly. A star marks what is adsorbed. Each fragment is alone in its cell on a clean face, where a film that grows is crowded and rough. Energies are electronic, with no zero-point energy unless they say so. The slab is Ru32Si32, with its lowest 32 atoms held, in a cell of 0.97 nm² by 20 Å, with a dipole correction. Its k-mesh is 2×2 shifted for structures and 3×3 for energies, which are extrapolated from a Gaussian smearing of 0.2 eV. Each energy had a search for lower electronic states. rev-vdW-DF2's also tested for a magnet, and the other methods have spin only where it found one. Free molecules and solids were relaxed in rev-vdW-DF2 too, in cells and meshes of their own, and each method has one cutoff for them and the slab. Atoms count as bonded within 1.22 times the sum of their covalent radii plus 0.1 Å, and hollows of different stacking aren't told apart. Wavenumbers are with the slab held still, so by the reduced mass the stretch of a bond to one of its atoms is too low, by up to about half where that atom is much the lighter.", "search": "The learned potential PET-MAD relaxed 112 starts, which were made by docking it at random sites. It then tried 64 changes to the lowest. Another learned potential relaxed 144 more starts. DFT relaxed 3 of the proposed structures.", "known_errors": ["Against 9 binding energies of H, O and small molecules on Ru, Rh and Ir, derived from measurements, the mean absolute error was 0.33 eV (29% of the mean size) in rev-vdW-DF2, 0.49 (43%) in r²SCAN+rVV10, 0.33 (29%) in optB88-vdW and 0.29 (25%) in RPBE. In rev-vdW-DF2, all of them were too strong. RPBE's error is mostly that of NH₃ and two alkanes, which it binds too weakly or not at all. In rev-vdW-DF2, 7 differences between them of over 0.2 eV (0.61 on average) were 25% off, and 100% had the right sign. So rev-vdW-DF2 missed our pass mark (0.2 eV and 25%, with differences under 50% off and 85% right in sign). Trends between faces are barely tested. No measured case had a halogen, a precursor or a large ligand, or was on Mo or a compound.", "No measured case had B, Si, P, a bare cluster or a C–C scission, and the error in an energy of formation grows with each atom.", "A random 75 early fragments were searched again, about three times as hard and from another seed. In rev-vdW-DF2 that found a state over 0.1 eV lower (3% of a mean formation energy) in 6 of them, by at most 0.8 eV. The larger ones among them had had about 50 to 65 starts on PET-MAD, where later ones have 112."], "first_starts_that_became_something_else_on_PET-MAD": {"cyclo[BBB]*": 4}, "formation_energy_eV": {"reaction": "3 BH3(g) → BBB* + 4.5 H2(g)", "rev-vdW-DF2": -1.53, "r²SCAN+rVV10": -1.5, "optB88-vdW": -1.29, "RPBE": -0.71, "range": "0.82 eV, 65% of their mean size (0.24 eV without RPBE)", "signs": "agree"}, "formation_energy_per_atom_eV": {"rev-vdW-DF2": -0.51, "r²SCAN+rVV10": -0.5, "optB88-vdW": -0.43, "RPBE": -0.24}, "in_rev-vdW-DF2": {"bonded": "B to 2 Ru and 1 Si (×2); B to 2 Ru and 2 Si", "bonds_to_the_slab_Å": {"B1–Si(s)": [1.94], "B1–Ru(s)": [2.13, 2.23], "B2–Si(s)": [2.08], "B2–Ru(s)": [2.14, 2.32], "B3–Si(s)": [2.03, 2.03], "B3–Ru(s)": [2.22, 2.28]}, "own_bonds_Å": {"B1–B2": 1.61, "B2–B3": 1.65}, "bader_charge_e": -1.72, "bader_charges_e": {"B1": -0.65, "B2": -0.32, "B3": -0.75}, "work_function_eV": {"clean": 5.14, "with_it": 5.15}, "d_band_centre_of_the_bonded_atoms_when_clean_eV": -1.33, "largest_move_of_a_slab_atom_Å": 1.11, "wavenumbers_cm-1": "311 325 397 414 428 511 576 848 1129", "poses_and_their_eV_above_it_on_the_structures_mesh": [["B to 2 Ru and 1 Si (×2); B to 2 Ru and 2 Si", 0.0], ["B to 2 Ru and 1 Si (×2); B to 1 Ru", 0.32], ["B to 2 Ru and 1 Si (×2); B to 2 Ru and 2 Si", 0.4]], "structure_Å": "B1 0.00 0.00 1.27; B2 1.15 -1.13 1.37; B3 1.49 -2.70 0.97; Si(s) -1.57 1.10 0.94; Ru(s) -0.28 -1.74 -0.10; Ru(s) 1.53 0.65 -0.07; Si(s) 2.82 -1.40 0.16; Si(s) 0.44 -4.16 0.02; Ru(s) 3.03 -3.91 -0.08"}, "notes_on_the_results": {"doubts": ["It moves an atom of the slab by 1.11 Å, so it doesn't simply lie on the face as that was cut."]}, "run_times": ["a search for a fragment's poses with the learned potential PET-MAD (67 atoms): 185 s on 16 vCPUs (AMD EPYC).", "relaxations with a learned potential, and not DFT (67 atoms): 14 s on one shared H100.", "rev-vdW-DF2 relaxation of a slab, 4 runs (64 to 67 atoms): 22 to 144 s each on 16 vCPUs (AMD EPYC, Intel Xeon).", "rev-vdW-DF2 single point on a slab, with a search for lower electronic states, 3 runs (64 to 67 atoms): 17 to 189 s each on 16 vCPUs (AMD EPYC).", "r²SCAN+rVV10 single point on a slab, with a search for lower electronic states, 2 runs (64 to 67 atoms): 95 to 117 s each on 16 vCPUs (Intel Xeon).", "optB88-vdW single point on a slab, with a search for lower electronic states, 2 runs (64 to 67 atoms): 28 to 61 s each on 16 vCPUs (AMD EPYC, Intel Xeon).", "RPBE single point on a slab, with a search for lower electronic states, 2 runs (64 to 67 atoms): 24 to 70 s each on 16 vCPUs (AMD EPYC, Intel Xeon).", "rev-vdW-DF2 force constants of an adsorbate by finite differences in the DFT code (67 atoms): 200 s on 16 vCPUs (Intel Xeon)."]}